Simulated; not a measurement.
{"formula": "MnIn4", "space_group": "Im-3m", "property": "altermagnetism and spin splitting", "method": {"name": "r²SCAN", "program": "dft", "known_error": "Its classing of a given order agreed with a second analysis for all 137 antiferromagnets in our tests, so it is as sure as the calculated order and structure."}, "notes": ["In the calculated order, spins are opposed in all of the Mn–Mn pairs at 5.40 Å and in none at 6.23 Å. The real crystal's pattern can be another.", "The remaining notes are on the crystal's structure and ground state.", "r²SCAN can give a metal moments that are too large, or that the real one lacks, and can choose the wrong order."], "structure": {"cell": {"a": 6.235}, "sites": [["Mn", "2a", 0, 0, 0], ["In", "8c", 0.25, 0.25, 0.25]], "relaxed_in": "r²SCAN", "starting_structure": "a calculated one from the Alexandria database"}, "values": {"is_altermagnet": false, "largest_spin_moment_within_a_sphere_μB": 3.16}, "ground_state": {"method": "r²SCAN", "program": "dft", "energy_above_hull_meV_per_atom": 0, "magnetic_order": "antiferromagnetic"}, "notes_on_the_results": {"notes": ["It isn't an altermagnet, since a translation takes one spin's atoms to the other's, which makes the two spins' bands the same at every k-point. None of the orders that were searched is one."]}}